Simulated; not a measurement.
{"material": "amorphous SiO₂/largely crystalline HfO₂ with an oxide layer of 50% P and 50% U", "family": "dipole layers between amorphous silica and largely crystalline hafnia", "design": {"dopant": "U", "codopant": "P", "share": 50}, "added_cations_1e14_per_cm2": {"P": 3.63, "U": 3.63}, "method": "Learned potentials made this structure. NEP89 quenched the two films, and PET-MAD relaxed them, and then, with every mass set to 25 u, melted the middle of the stack at 5000 K, held it at 3200 K for 4.5 ps, cooled it to 1400 K in 9 ps and then to 100 K, and relaxed it. r²SCAN at 500 eV (PAW, Γ point, dipole correction) then relaxed it for up to 12 steps, towards 0.12 eV/Å. Atoms tagged 0 stayed where the potentials put them, and those tagged 2 moved as one body. The undoped stacks' and crystalline oxides' values were calculated beforehand in the DFT code, with the same PAW files. A threshold shift is the vacuum step of a blank, which is the same stack with a layer of HfO₂, less this stack's. In trials with P alone, no chain of bonds joined the silica to the hafnia in 3 of 16 cells. The shift of such a cell is that of two separate faces with the oxide between them, and not of a bonded gate stack.", "check_against_measurements": "This method missed its check: for six elements, differences between mean shifts were 0.32 V off, where 0.25 was allowed and predicting no change gives 0.44. That supports a large change's direction, and not its size. The other quantities are unchecked. No measured shift was compared for P. No measured shift was compared for U.", "limits": "There is no silicon channel, gate metal or fixed charge, and the layer was put at the interface by hand. The potentials have no explicit long-range electrostatics. PET-MAD's energies favour large dipoles more than r²SCAN's do, so it probably exaggerates differences between layers. The slab's free faces can set its gap. The melt's height is fixed by an assumed volume for each oxide, which the added thickness mostly repeats.", "note": "This is one small glass. Its step scatters from glass to glass by 0.6 to 1.2 V, depending on the layer, so only the mean of many is a prediction. A state's shares are as the DFT code divides it among the atoms, and another division would give other shares.", "zero_of_the_shifts": "The blank only adds HfO₂ to HfO₂, which should shift nothing, yet its vacuum step lies 0.26 ± 0.05 V from that of the stack with no layer, for an unknown cause. So the zero of these shifts is unsure by about that much, and those from the blank were mostly more negative than the measured ones.", "threshold_shift_of_all_cells_V": {"mean": -0.467, "standard_error": 0.073, "cells": 119, "mean_from_the_stack_with_no_layer": -0.19}, "r2SCAN": {"vacuum_step_hafnia_less_silica_eV": -0.912, "slab_gap_eV": 1.428, "highest_filled_state_shares": {"O": 0.95, "Si": 0.0, "Hf": 0.05, "P": 0.0, "U": 0.0}, "lowest_empty_state_shares": {"O": 0.08, "Si": 0.0, "Hf": 0.0, "P": 0.0, "U": 0.91}, "threshold_shift_V": -0.503, "largest_force_left_eV_per_angstrom": 0.059, "dopants": {"P": {"effective_coordination_number": 3.96, "oxygen_bond_angstrom": 1.542, "share_of_its_oxygens_on_Si": 0.19, "share_of_its_oxygens_on_Hf": 0.38}, "U": {"effective_coordination_number": 4.88, "oxygen_bond_angstrom": 2.041, "share_of_its_oxygens_on_Si": 0.23, "share_of_its_oxygens_on_Hf": 0.55}}, "Si_O_Si_bridges": 44, "oxygens_on_one_Si": 8, "O_O_bonds": 0}, "structure_from_the_learned_potentials": {"cell_angstrom": [10.5, 10.5, 30.0], "elements": "O O O O O Si Si O Si Si Si O Si Si O O O Si O Si Si O O Si Si Si O O O O O Si O O O O O O O O Si O O O Si O O O O O O O O Si O O O Si Si O Si Si Si O Si O Si O O O O O Hf O O O Hf O Hf O O O O O O O Hf O O O Hf Hf O O O O Hf O O O O O O Hf Hf O Hf O Hf O O Hf O O Hf Hf O O Hf O Hf O Hf O Hf O Hf O O Hf O Hf O O Hf O O O O O O O Hf Hf O P U P O O O O O U O O O U O O O O O O O O P U O P O O O O", "tags": "101011000000111100101101001100010011001110100001010111001011010010110110211222221212112212212221212111111112222111222112211211122212121221211211111111111111111111111111111111", "positions_angstrom": [[8.98, 8.067, 10.193], [6.463, 9.793, 5.041], [6.892, 7.572, 11.775], [7.145, 3.904, 5.422], [5.492, 5.457, 12.095], [9.334, 0.855, 8.788], [5.062, 9.721, 5.88], [4.737, 3.018, 5.965], [2.286, 0.317, 5.959], [1.471, 7.931, 7.228], [6.609, 5.971, 8.315], [3.157, 4.156, 7.695], [2.029, 5.67, 11.504], [9.6, 4.702, 11.769], [1.017, 8.107, 8.829], [9.892, 3.369, 12.643], [5.326, 6.929, 7.94], [5.747, 4.28, 6.157], [2.622, 7.077, 11.997], [3.699, 2.698, 7.155], [10.471, 8.708, 9.938], [6.747, 3.976, 19.0], [3.79, 0.089, 5.323], [4.523, 4.18, 12.122], [8.681, 3.822, 5.99], [6.807, 9.943, 8.309], [10.117, 10.228, 9.592], [9.423, 0.759, 13.184], [4.597, 8.189, 5.77], [6.177, 4.528, 7.708], [0.676, 4.201, 8.334], [3.955, 2.283, 9.927], [8.748, 3.639, 7.61], [8.982, 10.395, 5.102], [0.461, 5.606, 11.898], [6.844, 5.814, 9.879], [1.889, 9.407, 6.671], [8.011, 6.479, 7.594], [9.759, 2.209, 9.52], [7.697, 0.742, 8.769], [2.14, 4.24, 8.948], [4.516, 2.015, 8.374], [6.889, 2.41, 21.11], [9.978, 0.842, 7.318], [9.97, 1.032, 5.703], [5.452, 10.163, 7.419], [8.366, 7.775, 5.279], [2.444, 2.873, 9.78], [2.732, 6.909, 6.976], [0.656, 8.69, 11.393], [0.962, 0.732, 5.095], [4.157, 0.754, 13.499], [1.83, 1.277, 12.649], [1.898, 8.452, 12.368], [9.45, 2.54, 5.343], [2.49, 1.681, 6.833], [3.793, 1.015, 10.961], [7.912, 9.303, 5.62], [7.601, 8.67, 10.858], [6.588, 9.069, 9.638], [9.066, 6.73, 6.334], [6.874, 5.991, 11.491], [4.341, 6.862, 6.63], [4.889, 5.607, 5.726], [7.874, 0.19, 13.262], [9.337, 5.275, 5.652], [9.742, 3.686, 8.888], [7.77, 9.925, 11.855], [0.046, 7.358, 6.664], [2.274, 5.534, 9.893], [9.364, 4.581, 10.156], [7.828, 9.237, 7.254], [9.588, 9.376, 23.419], [4.057, 3.623, 19.14], [9.365, 4.059, 19.306], [0.201, 0.626, 23.139], [6.92, 7.626, 24.51], [5.768, 2.376, 24.949], [4.329, 2.374, 23.429], [2.96, 9.368, 24.891], [9.296, 9.353, 21.323], [0.516, 5.877, 24.955], [9.98, 7.3, 15.673], [5.769, 5.88, 24.949], [1.464, 8.488, 13.924], [4.64, 0.515, 19.205], [6.92, 4.127, 24.515], [2.959, 5.871, 24.903], [4.143, 9.364, 21.323], [0.202, 4.124, 23.142], [9.585, 2.376, 23.421], [2.992, 7.758, 20.83], [2.923, 0.625, 22.944], [5.449, 4.124, 23.133], [2.96, 2.367, 24.908], [9.797, 0.544, 19.461], [9.587, 5.876, 23.418], [6.893, 9.609, 20.516], [0.516, 2.374, 24.959], [6.212, 3.262, 15.92], [0.541, 8.964, 17.756], [9.224, 7.609, 19.395], [1.394, 4.483, 19.794], [6.628, 5.873, 18.306], [5.592, 2.368, 19.535], [2.019, 1.045, 18.799], [0.096, 9.139, 19.738], [5.45, 7.622, 23.123], [4.331, 5.872, 23.428], [2.926, 7.612, 22.943], [8.207, 2.38, 24.887], [7.769, 7.781, 20.744], [0.59, 0.449, 15.434], [3.816, 5.894, 21.254], [1.668, 7.622, 24.528], [1.667, 4.121, 24.535], [8.176, 4.126, 22.93], [1.721, 2.249, 20.989], [3.086, 4.041, 20.752], [8.176, 0.63, 22.93], [6.917, 0.627, 24.512], [9.393, 5.748, 21.316], [3.121, 0.582, 20.619], [8.207, 9.377, 24.879], [1.993, 1.329, 16.753], [4.252, 2.299, 21.281], [8.126, 0.727, 20.729], [2.924, 4.114, 22.951], [0.517, 9.374, 24.956], [4.333, 9.373, 23.421], [6.968, 5.914, 20.485], [1.669, 0.622, 24.53], [6.25, 0.407, 16.279], [0.204, 7.627, 23.134], [10.418, 5.866, 19.513], [5.769, 9.376, 24.942], [8.208, 5.88, 24.882], [2.817, 7.31, 16.547], [8.178, 7.624, 22.927], [2.572, 9.907, 16.357], [9.452, 2.41, 21.257], [5.447, 0.626, 23.127], [7.986, 4.145, 20.789], [6.208, 9.761, 18.434], [6.855, 1.398, 13.472], [9.546, 5.901, 16.329], [0.014, 2.041, 14.179], [7.765, 0.053, 16.03], [7.817, 9.745, 14.632], [1.364, 2.87, 15.117], [4.775, 3.397, 13.476], [8.134, 6.071, 17.018], [3.543, 7.669, 18.922], [5.34, 2.026, 14.915], [2.94, 4.534, 12.18], [7.135, 1.078, 18.94], [4.878, 8.73, 17.156], [1.117, 8.663, 15.939], [8.001, 9.589, 17.192], [6.588, 7.797, 18.954], [0.446, 2.556, 17.561], [8.618, 1.279, 15.836], [1.143, 7.273, 20.233], [4.881, 6.208, 17.404], [3.732, 2.025, 16.216], [3.025, 9.59, 12.112], [4.027, 7.502, 17.466], [0.377, 2.45, 19.474], [1.735, 9.605, 20.739], [3.149, 0.621, 12.363], [9.588, 4.786, 15.36], [4.856, 3.353, 10.738], [0.064, 5.833, 17.508], [8.187, 5.364, 12.205]]}, "structure_after_r2SCAN": {"cell_angstrom": [10.5, 10.5, 30.0], "elements": "O O O O O Si Si O Si Si Si O Si Si O O O Si O Si Si O O Si Si Si O O O O O Si O O O O O O O O Si O O O Si O O O O O O O O Si O O O Si Si O Si Si Si O Si O Si O O O O O Hf O O O Hf O Hf O O O O O O O Hf O O O Hf Hf O O O O Hf O O O O O O Hf Hf O Hf O Hf O O Hf O O Hf Hf O O Hf O Hf O Hf O Hf O Hf O O Hf O Hf O O Hf O O O O O O O Hf Hf O P U P O O O O O U O O O U O O O O O O O O P U O P O O O O", "tags": "101011000000111100101101001100010011001110100001010111001011010010110110211222221212112212212221212111111112222111222112211211122212121221211211111111111111111111111111111111", "positions_angstrom": [[9.091, 7.993, 10.137], [6.463, 9.793, 5.041], [7.057, 7.63, 11.79], [7.145, 3.904, 5.422], [5.662, 5.513, 12.192], [9.309, 0.876, 8.776], [5.062, 9.721, 5.88], [4.737, 3.018, 5.965], [2.286, 0.317, 5.959], [1.471, 7.931, 7.228], [6.609, 5.971, 8.315], [3.157, 4.156, 7.695], [2.141, 5.792, 11.396], [9.766, 4.798, 11.731], [1.079, 8.119, 8.825], [10.215, 3.47, 12.542], [5.326, 6.929, 7.94], [5.747, 4.28, 6.157], [2.816, 7.232, 11.622], [3.699, 2.698, 7.155], [10.527, 8.736, 9.9], [7.504, 3.732, 18.61], [3.79, 0.089, 5.323], [4.609, 4.312, 12.049], [8.681, 3.822, 5.99], [6.807, 9.943, 8.309], [10.093, 10.225, 9.542], [9.82, 0.891, 12.94], [4.597, 8.189, 5.77], [6.177, 4.528, 7.708], [0.676, 4.201, 8.334], [4.048, 2.427, 9.898], [8.748, 3.639, 7.61], [8.982, 10.395, 5.102], [0.578, 5.791, 11.818], [6.882, 5.856, 9.891], [1.889, 9.407, 6.671], [8.011, 6.479, 7.594], [9.731, 2.224, 9.526], [7.673, 0.764, 8.746], [2.139, 4.209, 8.937], [4.516, 2.015, 8.374], [7.535, 2.216, 20.772], [9.978, 0.842, 7.318], [9.97, 1.032, 5.703], [5.452, 10.163, 7.419], [8.366, 7.775, 5.279], [2.475, 2.865, 9.802], [2.732, 6.909, 6.976], [0.751, 8.832, 11.341], [0.962, 0.732, 5.095], [4.414, 0.615, 13.453], [2.156, 1.417, 12.557], [2.136, 8.587, 12.086], [9.45, 2.54, 5.343], [2.49, 1.681, 6.833], [4.188, 1.232, 10.993], [7.912, 9.303, 5.62], [7.74, 8.666, 10.785], [6.655, 9.03, 9.62], [9.066, 6.73, 6.334], [7.011, 6.043, 11.507], [4.341, 6.862, 6.63], [4.889, 5.607, 5.726], [8.288, 0.317, 12.97], [9.337, 5.275, 5.652], [9.742, 3.696, 8.887], [8.074, 9.996, 11.62], [0.046, 7.358, 6.664], [2.33, 5.525, 9.814], [9.442, 4.638, 10.141], [7.828, 9.237, 7.254], [10.238, 9.181, 23.075], [4.86, 3.604, 18.84], [10.066, 3.864, 19.015], [0.851, 0.431, 22.796], [7.57, 7.43, 24.166], [6.418, 2.181, 24.605], [4.979, 2.179, 23.086], [3.61, 9.172, 24.548], [9.935, 9.132, 20.991], [1.166, 5.681, 24.611], [10.578, 7.05, 15.336], [6.419, 5.684, 24.605], [1.909, 8.529, 13.684], [5.303, 0.342, 18.884], [7.571, 3.932, 24.171], [3.609, 5.676, 24.559], [4.822, 9.171, 20.967], [0.852, 3.929, 22.799], [10.236, 2.181, 23.078], [3.672, 7.569, 20.488], [3.573, 0.429, 22.6], [6.099, 3.929, 22.79], [3.61, 2.171, 24.564], [10.466, 0.33, 19.176], [10.237, 5.681, 23.074], [7.556, 9.365, 20.172], [1.167, 2.178, 24.615], [6.66, 3.346, 15.441], [1.08, 8.851, 17.452], [9.892, 7.398, 19.039], [2.091, 4.273, 19.422], [7.202, 5.632, 17.949], [6.273, 2.193, 19.188], [2.691, 0.953, 18.48], [0.744, 8.922, 19.472], [6.1, 7.427, 22.78], [4.982, 5.677, 23.085], [3.576, 7.417, 22.6], [8.858, 2.185, 24.543], [8.43, 7.518, 20.388], [1.073, 0.42, 15.154], [4.488, 5.719, 20.92], [2.319, 7.426, 24.185], [2.317, 3.926, 24.191], [8.826, 3.931, 22.586], [2.374, 2.074, 20.71], [3.781, 3.885, 20.411], [8.826, 0.435, 22.586], [7.567, 0.432, 24.169], [10.004, 5.595, 20.954], [3.802, 0.388, 20.306], [8.858, 9.182, 24.536], [2.53, 1.25, 16.436], [4.901, 2.122, 20.909], [8.773, 0.507, 20.408], [3.574, 3.919, 22.607], [1.168, 9.179, 24.612], [4.983, 9.177, 23.077], [7.562, 5.68, 20.114], [2.319, 0.427, 24.187], [6.766, 0.504, 16.026], [0.854, 7.432, 22.791], [11.097, 5.663, 19.188], [6.419, 9.181, 24.599], [8.858, 5.685, 24.538], [3.415, 7.248, 16.19], [8.828, 7.429, 22.584], [3.089, 9.815, 16.073], [10.082, 2.203, 20.923], [6.097, 0.431, 22.784], [8.637, 3.945, 20.447], [6.845, 9.561, 18.148], [7.226, 1.5, 13.162], [10.178, 5.676, 16.038], [0.377, 2.145, 14.09], [8.237, 0.087, 15.718], [8.225, 9.841, 14.307], [1.895, 2.811, 14.92], [4.846, 3.263, 13.22], [8.773, 5.824, 16.718], [4.208, 7.47, 18.564], [5.733, 2.017, 14.621], [3.054, 4.749, 12.208], [7.804, 0.863, 18.634], [5.494, 8.628, 16.818], [1.657, 8.54, 15.668], [8.529, 9.544, 16.789], [7.263, 7.565, 18.568], [0.961, 2.342, 17.284], [9.124, 1.306, 15.543], [1.815, 7.075, 19.902], [5.518, 6.096, 16.947], [4.27, 2.045, 16.042], [3.216, 9.745, 11.784], [4.66, 7.379, 17.091], [1.035, 2.251, 19.217], [2.424, 9.414, 20.372], [3.443, 0.707, 12.274], [10.205, 4.506, 15.108], [4.854, 3.664, 10.556], [0.728, 5.623, 17.176], [8.338, 5.41, 12.209]]}, "run_times": ["melt and quench of 2 cells with the learned potential PET-MAD, 64 runs (174 atoms): 2,369 to 5,615 s each on 4 vCPUs (AMD EPYC, Intel Xeon).", "r²SCAN relaxation, 128 runs (174 atoms): 483 to 8,116 s each on 16 vCPUs (AMD EPYC, Intel Xeon).", "HSE06 single point, 4 runs (174 atoms): 619 to 844 s each on 16 vCPUs (AMD EPYC)."]}